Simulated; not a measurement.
{"formula": "SrLaAuS3", "space_group": "Cmcm", "property": "Seebeck coefficient against doping and temperature", "of": {"carriers": "holes"}, "method": {"name": "Boltzmann equation at a constant relaxation time, on HSE06's bands with spin–orbit coupling, as our own script fitted them to its levels and r²SCAN's", "program": "The DFT code and BoltzTraP2 26.3.1", "known_error": "In our only tests with gaps over 1 eV in r²SCAN, on three oxides and TiCoSb, whose gaps reach 2.2 eV, it fell short of all 14 measured coefficients, typically by a third. Our checks add no k-points between the lines that a note describes, so a value can occasionally be off by several times what they show, above all where many bands cross near an edge, as in a supercell."}, "notes": ["Each mass is that of one parabolic band with as many holes and the same conductivity or Seebeck coefficient.", "The values without an axis are for grains of all orientations side by side.", "While one sign of carrier conducts, the coefficient depends on how the relaxation time changes with energy, and not on its length. The second set of values has scattering in proportion to the density of states, which in doped crystals missed measurements by more, nearly always falling short, and sometimes had the wrong sign.", "Doping only moves the Fermi level in the static crystal's bands, which is crude at 10²¹ per cm³. Phonon drag and polarons are left out, and whether the crystal can be so doped or so heated isn't calculated.", "The remaining notes are on the crystal's structure and ground state.", "The gap in r²SCAN is typically 20 to 30% too narrow, by our tests."], "caution": "Some of these results are doubtful; see the notes after them.", "structure": {"cell": {"a": 4.126, "b": 13.342, "c": 10.78}, "sites": [["Sr", "4c", 0, 0.2474, 0.25], ["La", "4a", 0, 0, 0], ["Au", "4c", 0, 0.5282, 0.25], ["S", "4c", 0, 0.9107, 0.25], ["S", "8f", 0, 0.3559, 0.569]], "relaxed_in": "r²SCAN", "starting_structure": "a calculated one from the Open Quantum Materials Database"}, "values": {"net_doping_per_cm3": [1e+18, 1e+19, 1e+20, 1e+21], "seebeck_coefficient_microvolt_per_K": {"300 K": [551, 357, 187, 72], "600 K": [681, 483, 292, 132], "900 K": [749, 551, 356, 177]}, "seebeck_coefficient_with_scattering_by_density_of_states_microvolt_per_K": {"300 K": [459, 264, 100, 18], "600 K": [580, 382, 195, 57], "900 K": [654, 456, 262, 99]}, "seebeck_coefficient_by_axis_microvolt_per_K": {"a": {"300 K": [540, 346, 178, 74], "600 K": [676, 478, 288, 132], "900 K": [745, 547, 351, 173]}, "b": {"300 K": [565, 370, 195, 89], "600 K": [700, 502, 310, 148], "900 K": [764, 566, 370, 186]}, "c": {"300 K": [564, 369, 195, 57], "600 K": [677, 480, 286, 120], "900 K": [746, 548, 352, 176]}}, "conductivity_over_relaxation_time_1e18_per_ohm_m_s": {"300 K": [0.021, 0.2, 1.9, 14], "600 K": [0.016, 0.16, 1.5, 13], "900 K": [0.013, 0.13, 1.3, 11]}, "conductivity_over_relaxation_time_by_axis_1e18_per_ohm_m_s": {"a": {"300 K": [0.033, 0.33, 2.9, 20], "600 K": [0.024, 0.24, 2.3, 18], "900 K": [0.019, 0.19, 1.8, 16]}, "b": {"300 K": [0.011, 0.11, 1.1, 9.1], "600 K": [0.0096, 0.096, 0.94, 8.6], "900 K": [0.0084, 0.084, 0.83, 7.7]}, "c": {"300 K": [0.018, 0.18, 1.7, 13], "600 K": [0.014, 0.14, 1.4, 11], "900 K": [0.011, 0.11, 1.1, 9.5]}}, "fermi_level_below_the_valence_band_top_eV": {"300 K": [-0.09, -0.03, 0.04, 0.16], "600 K": [-0.27, -0.15, -0.02, 0.14], "900 K": [-0.47, -0.29, -0.11, 0.1]}, "conductivity_mass_in_electron_masses": {"300 K": [1.4, 1.4, 1.5, 2.0], "600 K": [1.8, 1.8, 1.8, 2.2], "900 K": [2.2, 2.2, 2.2, 2.5]}, "seebeck_mass_in_electron_masses": {"300 K": [1.6, 1.6, 1.8, 2.5], "600 K": [2.1, 2.1, 2.2, 2.6], "900 K": [2.4, 2.4, 2.4, 2.6]}, "highest_power_factor_over_relaxation_time_1e10_W_per_m_K2_s": {"300 K": 8.2, "600 K": 22, "900 K": 35}, "doping_at_that_power_factor_per_cm3": {"300 K": 4e+20, "600 K": 9e+20, "900 K": 1e+21}, "seebeck_coefficient_at_that_power_factor_microvolt_per_K": {"300 K": 109, "600 K": 141, "900 K": 177}, "gap_of_these_bands_eV": 2.46}, "ground_state": {"method": "r²SCAN", "program": "dft", "energy_above_hull_meV_per_atom": 77, "magnetic_order": "none"}, "notes_on_the_results": {"notes": ["The bands are r²SCAN's, corrected by a fit to HSE06's own levels at 52 k-points. Near the edges the fit misses a point that is left out of it by about 12 meV, on average.", "The bands have a gap of 2.46 eV, against a gap of 1.90 eV in r²SCAN with spin–orbit coupling. HSE06 places f bands only roughly, so these results would be unreliable if the narrow f bands of La lay near a band edge, which this calculation doesn't tell.", "Within 0.3 eV of their top, the valence bands have maxima at Γ (one valley), at Γ (one valley, 0.06 eV lower) and at Γ (one valley, 0.17 eV lower).", "The sums count the calculated bands' states within 1.2 eV of the band edges, with BoltzTraP2's limit on the Fermi function's argument (fd._FD_XMAX) set to 60. For the second set, our script finds the mean squared velocity at each energy in bins of 0.005 meV, on up to eight randomly shifted k-meshes.", "BoltzTraP2 interpolated the bands from 339 k-points that symmetry leaves distinct, and misses further points near the edges by about 2 meV. The crystal's lattice planes lie up to 10.8 Å apart, so each k-point near a band edge was put on a line of 12 across the zone, at right angles to those planes. As a check, the sums were repeated with lines of half as many, and with a Fourier series that is smoother from one line to the next, each time with other random shifts. That changes the given tables of Seebeck coefficients and conductivities by 3% or less, with a coefficient's size taken as at least 86 μV/K and at most 500.", "The highest power factor is sought among the dopings of 10¹⁷ to 10²¹ per cm³ that give the coefficient the carriers' own sign, and leave the Fermi level within 0.5 eV of the gap. At 900 K it is still rising at one of those limits."]}, "run_times": {"this_property": ["r²SCAN+SOC single point with band energies, 5 runs (12 atoms, 48 k-points): from 20 s (bands at 6 k-points) to 50 s (bands at 61 k-points) on 16 vCPUs (Intel Xeon), summing to 3.0 min.", "Gaussian-process model of a hybrid's correction to the bands, 4 runs: 1 to 2 s each on 4 vCPUs (AMD EPYC), summing to 6 s.", "HSE06+SOC single point with band energies, 3 runs (12 atoms, 12 k-points, light settings): from 2.8 min (bands at 14 k-points) to 3.8 min (bands at 18 k-points) on 16 vCPUs (Intel Xeon), summing to 10 min.", "r²SCAN+SOC single point with band energies, 2 runs (12 atoms, 48 k-points, bands at 113 k-points): 1.9 to 3.3 min each on 16 vCPUs (Intel Xeon).", "BoltzTraP2, band interpolation and Boltzmann transport, 3 runs (12 atoms, 11 bands): from 9 s (203 irreducible k-points) to 13 s (339 irreducible k-points) on 4 vCPUs (AMD EPYC), summing to 31 s.", "BoltzTraP2, band interpolation and search for valleys (12 atoms, 11 bands, 119 irreducible k-points): 4 s on 4 vCPUs (AMD EPYC).", "Together these used 4.9 vCPU-hours."]}}